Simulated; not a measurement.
{"formula": "FeSn2F6", "space_group": "P-1", "property": "phonon spectrum", "method": {"name": "harmonic phonons by finite displacements in r²SCAN+U+rVV10", "program": "The DFT code for the forces and phonopy 4.13 for the dynamical matrices, with our own scripts for the force constants, their interpolation and the sums", "known_error": "In our tests of r²SCAN on magnetic insulators, mostly with a U, the highest optical frequency at Γ, without any longitudinal shift, was typically 1% from the measured one and at worst 35% (17 crystals), and the entropy, which lacks the spins' part, up to 22% too low (4). Those tests had phonopy's usual interpolation, and not this one, which hasn't been tested against measurement. It's least sure for the softest sound waves, which it can make too stiff or too soft, and so for the displacements, above all in layers, chains or molecules."}, "notes": ["The force constants are from frozen waves at 8 distinct wavevectors, on a superlattice that is at least 8 Å across. 2 further waves were calculated apart, and the interpolation doesn't use them.", "The LO–TO splitting is from Born charges and ε∞ found by perturbation theory with PBEsol+U, on the crystal as relaxed in PBEsol+U, with a U of 3.5 eV on Fe, so the longitudinal modes and the highest frequency are less sure than the rest.", "The optical frequencies at Γ are without the shift of the longitudinal modes.", "The sums over the modes are given whether or not the crystal survives to each temperature, and leave out anharmonicity, thermal expansion and the spins' part.", "An instability between the calculated wavevectors could be missed, as could a weak one to a uniform strain.", "The Debye temperature is that of a Debye spectrum with the same mean frequency, and can lie far from the usual one, which rests on the sound waves.", "Wavevectors q are in the reciprocal axes of the conventional cell.", "The values leave out spin–orbit coupling.", "The remaining notes are on the crystal's structure and ground state.", "In our tests on five chlorides and bromides, the gap in r²SCAN with a U was up to 1.5 eV too narrow. We have tested no fluoride, whose gap may be several eV too narrow.", "r²SCAN+U+rVV10 can choose the wrong magnetic order, or give one to a crystal that really has none."], "caution": "Some of these results are doubtful; see the notes after them.", "structure": {"cell": {"a": 4.205, "b": 5.938, "c": 5.981, "alpha": 61.4, "beta": 90.04, "gamma": 89.73}, "sites": [["Fe", "1a", 0, 0, 0], ["Sn", "2i", 0.1612, 0.3372, 0.3306], ["F", "2i", 0.2021, 0.3699, 0.8879], ["F", "2i", 0.2054, 0.8896, 0.7634], ["F", "2i", 0.2007, 0.7378, 0.3666]], "relaxed_in": "r²SCAN+U+rVV10 (U = 2.5 eV on Fe)", "starting_structure": "a calculated one from the Alexandria database"}, "values": {"has_imaginary_modes": false, "highest_frequency_cm-1": 453, "optical_frequencies_at_gamma_cm-1": [77, 84, 88, 100, 101, 108, 139, 165, 177, 208, 218, 222, 225, 236, 239, 261, 265, 269, 282, 292, 334, 349, 397, 414], "highest_longitudinal_frequency_at_gamma_cm-1": 453, "frequencies_at_zone_boundary_cm-1": {"q = (1/2, 1/2, 1/2)": [25, 44, 60, 74, 82, 90, 91, 120, 128, 133, 163, 192, 198, 211, 222, 234, 242, 244, 262, 268, 278, 279, 327, 350, 368, 400, 400], "q = (1/2, 0, 0)": [35, 38, 66, 94, 97, 98, 101, 113, 118, 147, 177, 195, 201, 206, 220, 220, 229, 232, 235, 262, 273, 288, 300, 328, 381, 404, 413], "q = (1/2, 0, 1/2)": [42, 56, 61, 73, 81, 92, 92, 124, 126, 128, 147, 192, 206, 208, 218, 231, 236, 242, 247, 263, 277, 295, 322, 367, 367, 396, 401], "q = (1/2, 1/2, 0)": [44, 54, 60, 71, 73, 86, 90, 118, 128, 130, 145, 197, 203, 215, 219, 227, 256, 260, 260, 267, 281, 283, 314, 341, 374, 397, 403], "q = (0, 1/2, 0)": [47, 52, 53, 77, 83, 88, 92, 118, 123, 138, 151, 185, 210, 210, 216, 238, 252, 264, 273, 281, 295, 302, 314, 359, 370, 409, 416], "q = (0, 1/2, 1/2)": [52, 55, 59, 59, 83, 88, 98, 110, 128, 146, 169, 177, 202, 222, 227, 233, 241, 257, 272, 282, 307, 310, 319, 339, 342, 411, 444], "q = (0, 0, 1/2)": [52, 55, 57, 71, 81, 88, 96, 119, 128, 141, 157, 189, 197, 217, 223, 228, 241, 252, 257, 265, 306, 311, 334, 344, 357, 414, 435]}, "dispersion_cm-1": {"(ζ, 0, 0)": {"ζ = 0": [0, 0, 0, 77, 85, 90, 101, 103, 108, 139, 165, 177, 211, 220, 222, 231, 236, 239, 262, 265, 269, 292, 325, 334, 388, 409, 414], "ζ = 1/4*": [25, 28, 45, 89, 92, 93, 101, 107, 112, 145, 171, 185, 210, 215, 220, 224, 234, 237, 245, 265, 273, 294, 309, 330, 384, 406, 412], "ζ = 1/2": [35, 38, 66, 94, 97, 98, 101, 113, 118, 147, 177, 195, 201, 206, 220, 220, 229, 232, 235, 262, 273, 288, 300, 328, 381, 404, 413]}, "(0, ζ, 0)": {"ζ = 0": [0, 0, 0, 77, 86, 95, 101, 108, 139, 165, 175, 177, 208, 219, 222, 236, 237, 256, 265, 269, 280, 292, 326, 343, 386, 409, 414], "ζ = 1/4*": [24, 31, 56, 79, 81, 89, 96, 104, 139, 152, 166, 187, 199, 216, 217, 241, 243, 255, 266, 284, 288, 292, 322, 351, 380, 409, 415], "ζ = 1/2": [47, 52, 53, 77, 83, 88, 92, 118, 123, 138, 151, 185, 210, 210, 216, 238, 252, 264, 273, 281, 295, 302, 314, 359, 370, 409, 416]}, "(0, 0, ζ)": {"ζ = 0": [0, 0, 0, 77, 85, 99, 101, 108, 139, 165, 172, 177, 209, 222, 225, 236, 238, 250, 265, 269, 282, 292, 330, 346, 356, 414, 436], "ζ = 1/4*": [26, 33, 52, 78, 81, 91, 100, 109, 134, 153, 171, 185, 206, 210, 224, 227, 240, 253, 261, 268, 293, 303, 336, 345, 356, 414, 435], "ζ = 1/2": [52, 55, 57, 71, 81, 88, 96, 119, 128, 141, 157, 189, 197, 217, 223, 228, 241, 252, 257, 265, 306, 311, 334, 344, 357, 414, 435]}}, "density_of_states": {"bin_width_cm-1": 25, "percent_of_modes": [0, 5, 7, 12, 6, 6, 4, 5, 10, 10, 9, 6, 4, 5, 3, 2, 5, 1, 0]}, "mean_frequency_cm-1": 206, "mean_frequency_by_element_cm-1": {"Fe": 195, "Sn": 106, "F": 240}, "debye_temperature_of_the_mean_frequency_K": 394, "widest_gap_cm-1": 0, "zero_point_energy_meV_per_atom": 38.2, "vibrational_free_energy_meV_per_atom": {"50 K": 38, "100 K": 34, "200 K": 16, "298 K": -11, "600 K": -136, "1000 K": -361}, "vibrational_entropy_J_per_K_mol_atoms": {"50 K": 3.8, "100 K": 10.5, "200 K": 22.4, "298 K": 31.0, "600 K": 47.5, "1000 K": 60.0}, "isochoric_heat_capacity_J_per_K_mol_atoms": {"50 K": 6.4, "100 K": 13.4, "200 K": 20.3, "298 K": 22.6, "600 K": 24.3, "1000 K": 24.7}, "isochoric_specific_heat_at_298_K_J_per_g_K": 0.499, "mean_on_site_force_constant_N_per_m": {"Fe": 164, "Sn": 118, "F": 75}, "rms_displacement_along_one_axis_at_298_K_Å": {"Fe": 0.121, "Sn": 0.123, "F": 0.139}, "rms_displacement_along_one_axis_at_0_K_Å": {"Fe": 0.049, "Sn": 0.044, "F": 0.07}, "rms_displacement_by_axis_at_298_K_Å": {"Fe": {"a": 0.159, "b": 0.093, "c": 0.095}, "Sn": {"a": 0.127, "b": 0.121, "c": 0.121}, "F": {"a": 0.145, "b": 0.134, "c": 0.135}}}, "ground_state": {"method": "r²SCAN+U+rVV10", "program": "dft", "energy_above_hull_meV_per_atom": 85, "magnetic_order": "antiferromagnetic"}, "notes_on_the_results": {"notes": ["For the interpolation, each force constant, apart from the dipoles' part, which is summed by Ewald's method, is shared among its pair's periodic images, with weights that fall as the seventh power of their distance, and the shares are then adjusted to meet Born and Huang's conditions of rotational invariance and zero stress. That leaves the modes at the superlattice's own wavevectors as they were calculated.", "Calculated apart, the lowest mode is 38 cm⁻¹ at q = (1/5, 2/5, 1/5), where the interpolation gives 37, and 36 cm⁻¹ at q = (1/6, 1/6, 1/3), where the interpolation gives 35.", "The zone's boundary is listed only where a wave doubles the cell. The softest mode there has 68% of its kinetic energy on F and 24% on Fe. F moves furthest.", "The spectrum has no gap wider than 6 cm⁻¹.", "The displacements are rough, since they rest on long waves that slide layers, chains or molecules past one another.", "The forces are those of its calculated antiferromagnetic order at 0 K.", "The dispersion's lines are in the reciprocal axes of the conventional cell, and run from Γ up to the wave that doubles the primitive cell. A point with * is interpolated, which is least sure for the lowest branches, and can make a real mode imaginary, or an imaginary one real. At ζ = 0 the longitudinal modes have their shift for that direction. On a superlattice under 10 Å across, a low mode with * can be off by half or more, as one was in our test of HfVGe.", "The remaining notes are on the crystal's structure and ground state.", "Another structure of this formula, one from Alexandria in space group P2_1/c, lies 34 meV per atom below the crystal."]}, "run_times": {"this_property": ["r²SCAN+U+rVV10 single point, 166 runs (spin-polarised): from 16 s (18 atoms, 60 k-points) to 5.5 min (108 atoms, 12 k-points) on 16 vCPUs (AMD EPYC), summing to 5.2 h.", "PBEsol+U single point, 4 runs (18 atoms, spin-polarised): from 10 s (3×3×3 k-mesh, light settings) to 32 s (48 k-points) on 4 vCPUs (AMD EPYC), summing to 70 s.", "PBEsol+U search for the lowest filling of the orbitals, 2 runs (18 atoms, 12 k-points, spin-polarised, light settings): 9 to 18 s each on 4 vCPUs (AMD EPYC).", "PBEsol+U relaxation, 2 runs (18 atoms, spin-polarised): 21 s (48 k-points, 8 steps) and 22 s (150 k-points, 2 steps) on 16 vCPUs (AMD EPYC).", "PBEsol+U single point with band energies, 3 runs (18 atoms, 150 k-points, spin-polarised): from 16 s (bands at 40 k-points) to 27 s (bands at 181 k-points) on 16 vCPUs (AMD EPYC), summing to 61 s.", "PBEsol+U DFPT permittivity and Born charges with their ground state (18 atoms, 48 k-points, further k-points of its own for the field's response, spin-polarised): 67 s on 16 vCPUs (AMD EPYC).", "phonopy, phonon spectrum and thermal properties from given force constants (9 atoms): 3 s on 4 vCPUs (Intel Xeon).", "phonopy, phonon spectrum and thermal properties from given force constants (9 atoms): 32 s on 1 vCPU (Intel Xeon).", "phonopy, phonon density of states from given force constants (9 atoms): 13 s on 1 vCPU (Intel Xeon).", "phonopy, phonon dispersion from given force constants (9 atoms): 1 s on 1 vCPU (Intel Xeon).", "Together these used 85 vCPU-hours."]}}